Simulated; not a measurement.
{"formula": "LaCuSnS3", "space_group": "P2_1/m", "property": "relaxed structure and formation energy", "method": {"name": "r²SCAN", "program": "dft", "known_error": "On compounds other than oxides and halides in our tests, it missed measured formation enthalpies by 0.06 eV per atom and volumes by 1.6% on average. Its competing phases and elements may have used any of our builds. Put on one zero, their energies agreed within 0.13 meV per atom in nine of ten, but about one magnetic run in fifty ended in another state."}, "notes": ["A learned potential took the relaxation's first steps, and DFT finished it. No distortion of lower symmetry was looked for, except any that an order of spins or orbitals brings, so the crystal may be unstable against one.", "The values with spin–orbit coupling rest on a further run, with no atom moved. All the others leave it out.", "The hull is built from a list of measured and predicted phases of these elements, in the same method. Most of those were relaxed by a learned potential and then loosely by DFT, which in a few left the potential's cell as it was.", "In our tests the cohesive energies of 22 transition metals missed by 0.4 eV per atom on average, and a compound carries its elements' errors in proportion.", "A label such as S1 counts that element's sites, in the structure's order.", "Our list of phases has no other structure of this formula, so none was compared.", "r²SCAN puts Cu's and Ag's filled d levels too high, so such a compound's gap is typically 0.6 to 1.1 eV too narrow, and can close."], "caution": "Some of these results are doubtful; see the notes after them.", "structure": {"cell": {"a": 8.456, "b": 4.013, "c": 8.583, "beta": 99.42}, "sites": [["La", "2e", 0.1612, 0.25, 0.1914], ["Cu", "2e", 0.5839, 0.25, 0.5761], ["Sn", "2e", 0.6672, 0.25, 0.2013], ["S", "2e", 0.0912, 0.25, 0.8424], ["S", "2e", 0.3029, 0.25, 0.5063], ["S", "2e", 0.608, 0.25, 0.8624]], "relaxed_in": "r²SCAN", "before_relaxation": {"source": "a calculated one from the Open Quantum Materials Database", "space_group": "P2_1/m", "cell": {"a": 7.724, "b": 3.999, "c": 9.513, "beta": 101.59}, "sites": [["La", "2e", 0.2051, 0.25, 0.1537], ["Cu", "2e", 0.5745, 0.25, 0.5829], ["Sn", "2e", 0.7379, 0.25, 0.3056], ["S", "2e", 0.0613, 0.25, 0.8473], ["S", "2e", 0.2656, 0.25, 0.4614], ["S", "2e", 0.5247, 0.25, 0.8195]]}}, "values": {"formation_energy_eV_per_atom": -1.173, "energy_above_hull_meV_per_atom": 130, "cohesive_energy_eV_per_atom": 4.5, "band_gap_eV": 0.92, "gap_is_direct": true, "least_direct_gap_eV": 0.92, "density_g_per_cm3": 4.82, "volume_Å3_per_atom": 23.94, "magnetic_order": "none", "formation_energy_with_spin_orbit_eV_per_atom": -1.168, "band_gap_with_spin_orbit_eV": 0.91, "least_direct_gap_with_spin_orbit_eV": 0.91, "dimensions_of_bonding": 3, "is_polar": false, "nearest_neighbours_Å": {"Cu–S": 2.35, "La–S": 2.77, "Sn–S": 2.87}, "neighbours": {"La": "6 S at 2.77 to 2.96 Å, 2 Cu at 3.35 Å and 2 La at 4.01 Å [LaS₆ octahedron, angles 82 to 107°]", "Cu": "4 S (1 at 2.35, 2 at 2.38 and 1 at 2.43 Å), 2 Cu at 2.67 Å, 2 La at 3.35 Å and 1 Sn at 3.40 Å [CuS₄ tetrahedron, angles 100 to 115°]", "Sn": "7 S at 2.87 to 3.19 Å and 1 Cu at 3.40 Å", "S1": "3 La (2 at 2.91 and 1 at 2.96 Å) and 2 Sn at 2.93 Å", "S2": "3 Cu (1 at 2.35 and 2 at 2.38 Å), 1 La at 2.77 Å and 2 Sn at 3.19 Å", "S3": "1 Cu at 2.43 Å, 3 Sn (1 at 2.87 and 2 at 3.05 Å) and 2 La at 2.89 Å"}, "lowest_mixture_of_other_formulas": [{"formula": "La3CuSnS7", "space_group": "P6_3", "share_of_atoms": 0.667, "formation_energy_eV_per_atom": -1.792, "structure_is_from": "the Materials Project"}, {"formula": "SnS", "space_group": "Pnma", "share_of_atoms": 0.222, "formation_energy_eV_per_atom": -0.488, "structure_is_from": "the Materials Project"}, {"formula": "Cu", "share_of_atoms": 0.111}], "energy_above_that_mixture_meV_per_atom": 130}, "notes_on_the_results": {"notes": ["The crystal's relaxation moved far from the starting structure.", "Through its 6 S, La shares edges with 4 La, 2 Cu and 4 Sn, and corners with 1 Cu and 6 Sn. Through its 4 S, Cu shares edges with 2 La, 2 Cu and 3 Sn, and corners with 1 La, 2 Cu (Cu–S–Cu 115°) and 3 Sn. Through its 7 S, Sn shares faces with 2 Sn, edges with 4 La, 3 Cu and 2 Sn, and corners with 6 La and 3 Cu.", "The formation energy is relative to double hcp La, fcc Cu, grey Sn and orthorhombic S₈.", "No moments survive from a start with parallel spins.", "The band gap is direct, at Γ. The valence bands are as high at the zone-boundary point k = (0, 0, 0.5), to within 0.01 eV. Here k is in the reciprocal axes of the conventional cell."]}, "run_times": {"relaxation_and_ground_state": ["The learned potential PET-MAD, first guess at the structure, which DFT may not use (12 atoms): 18 s on 4 vCPUs (Intel Xeon).", "r²SCAN single point, 2 runs (12 atoms): 6 s (48 k-points) and 9 s (36 k-points, spin-polarised) on 4 vCPUs (AMD EPYC).", "r²SCAN single point (12 atoms, 192 k-points): 16 s on 16 vCPUs (Intel Xeon).", "r²SCAN relaxation (12 atoms, 36 k-points, 16 steps): 31 s on 4 vCPUs (AMD EPYC).", "r²SCAN relaxation, 2 runs (12 atoms): 11 s (72 k-points, 5 steps) and 12 s (150 k-points, 2 steps) on 16 vCPUs (Intel Xeon).", "r²SCAN single point with band energies (12 atoms, 72 k-points, bands at 154 k-points): 13 s on 16 vCPUs (Intel Xeon).", "r²SCAN single point with band energies (12 atoms, 72 k-points, bands at 21 k-points): 22 s on 4 vCPUs (Intel Xeon).", "r²SCAN+SOC single point with band energies (12 atoms, 48 k-points, bands at 14 k-points): 18 s on 16 vCPUs (Intel Xeon).", "Together these used 24 vCPU-minutes."]}}